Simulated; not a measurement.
{"material": "amorphous SiO₂/largely crystalline HfO₂ with an oxide layer of 75% Po and 25% In", "family": "dipole layers between amorphous silica and largely crystalline hafnia", "design": {"dopant": "Po", "codopant": "In", "share": 25}, "added_cations_1e14_per_cm2": {"In": 1.81, "Po": 5.44}, "method": "Learned potentials made this structure. NEP89 quenched the two films, and PET-MAD relaxed them, and then, with every mass set to 25 u, melted the middle of the stack at 5000 K, held it at 3200 K for 4.5 ps, cooled it to 1400 K in 9 ps and then to 100 K, and relaxed it. r²SCAN at 500 eV (PAW, Γ point, dipole correction) then relaxed it for up to 12 steps, towards 0.12 eV/Å. Atoms tagged 0 stayed where the potentials put them, and those tagged 2 moved as one body. The undoped stacks' and crystalline oxides' values were calculated beforehand in the DFT code, with the same PAW files. A threshold shift is the vacuum step of a blank, which is the same stack with a layer of HfO₂, less this stack's.", "check_against_measurements": "This method missed its check: for six elements, differences between mean shifts were 0.32 V off, where 0.25 was allowed and predicting no change gives 0.44. That supports a large change's direction, and not its size. The other quantities are unchecked. No measured shift was compared for In. No measured shift was compared for Po.", "limits": "There is no silicon channel, gate metal or fixed charge, and the layer was put at the interface by hand. The potentials have no explicit long-range electrostatics. PET-MAD's energies favour large dipoles more than r²SCAN's do, so it probably exaggerates differences between layers. The slab's free faces can set its gap. The melt's height is fixed by an assumed volume for each oxide, which the added thickness mostly repeats.", "note": "This is one small glass. Its step scatters from glass to glass by 0.6 to 1.2 V, depending on the layer, so only the mean of many is a prediction. A state's shares are as the DFT code divides it among the atoms, and another division would give other shares.", "zero_of_the_shifts": "The blank only adds HfO₂ to HfO₂, which should shift nothing, yet its vacuum step lies 0.26 ± 0.05 V from that of the stack with no layer, for an unknown cause. So the zero of these shifts is unsure by about that much, and those from the blank were mostly more negative than the measured ones.", "threshold_shift_of_all_cells_V": {"mean": -0.716, "standard_error": 0.068, "cells": 125, "mean_from_the_stack_with_no_layer": -0.455}, "r2SCAN": {"vacuum_step_hafnia_less_silica_eV": -1.031, "slab_gap_eV": 3.399, "highest_filled_state_shares": {"Si": 0.0, "O": 0.91, "Hf": 0.03, "In": 0.0, "Po": 0.05}, "lowest_empty_state_shares": {"Si": 0.02, "O": 0.48, "Hf": 0.02, "In": 0.0, "Po": 0.48}, "threshold_shift_V": 0.07, "largest_force_left_eV_per_angstrom": 1.316, "dopants": {"In": {"effective_coordination_number": 4.3, "oxygen_bond_angstrom": 2.102, "share_of_its_oxygens_on_Si": 0.38, "share_of_its_oxygens_on_Hf": 0.5}, "Po": {"effective_coordination_number": 4.25, "oxygen_bond_angstrom": 2.136, "share_of_its_oxygens_on_Si": 0.43, "share_of_its_oxygens_on_Hf": 0.38}}, "Si_O_Si_bridges": 41, "oxygens_on_one_Si": 14, "O_O_bonds": 0}, "structure_from_the_learned_potentials": {"cell_angstrom": [10.5, 10.5, 29.0], "elements": "Si O Si O O Si Si O Si O O O O Si O Si O O O O Si O Si O O Si Si Si O O O O Si O O Si O O O Si O O O Si O Si O O O O O O O Si Si O O O O O O O Si Si Si O Si O O Si O O Hf Hf Hf Hf Hf O O O Hf Hf O Hf Hf O O O O O O Hf O O O O O O Hf Hf O Hf O O O O O O Hf O O O Hf O Hf O Hf Hf O O O O O Hf O Hf O O O O O Hf Hf O Hf Hf O O O O O O O O O O O O In O O Po O O O O In Po O O Po Po Po O O Po O", "tags": "11110010100100000000010111100001010100101010001010110011000111111111001122212222211122112112121211111212111212122212112122121212122112212111212211111111111111111111111", "positions_angstrom": [[7.885, 5.181, 8.624], [0.288, 5.298, 15.591], [0.79, 1.455, 10.924], [9.279, 8.067, 15.189], [0.617, 8.298, 5.559], [5.634, 7.336, 8.239], [7.39, 5.749, 11.523], [6.863, 6.361, 8.689], [0.287, 2.833, 13.469], [8.092, 10.269, 7.635], [0.619, 5.64, 5.694], [4.835, 7.838, 9.526], [3.835, 1.949, 5.068], [0.667, 4.243, 6.524], [4.625, 6.351, 7.413], [8.202, 0.136, 6.041], [4.425, 3.103, 7.31], [7.179, 9.641, 5.229], [0.771, 4.534, 8.123], [8.822, 2.155, 8.269], [4.677, 1.736, 8.148], [9.241, 5.986, 8.174], [8.435, 2.931, 6.902], [2.338, 8.881, 9.633], [9.339, 4.477, 20.107], [2.49, 4.46, 12.287], [3.88, 1.157, 10.857], [1.352, 7.004, 6.155], [7.817, 1.752, 5.918], [5.42, 7.312, 5.067], [9.778, 3.491, 6.202], [10.283, 8.159, 9.469], [3.579, 0.453, 5.711], [2.78, 6.028, 12.652], [2.006, 3.444, 6.092], [3.809, 8.773, 10.329], [9.753, 10.49, 5.56], [1.272, 7.04, 7.788], [8.457, 9.958, 13.494], [5.799, 8.831, 5.633], [7.87, 4.796, 10.232], [2.869, 7.014, 5.606], [2.331, 1.188, 11.281], [7.788, 0.97, 8.683], [6.238, 1.427, 8.472], [0.658, 9.84, 6.056], [7.953, 5.025, 12.869], [2.009, 0.063, 5.502], [7.908, 10.4, 15.991], [0.725, 9.852, 7.665], [7.977, 0.432, 10.193], [0.044, 1.657, 12.34], [3.978, 0.544, 7.289], [3.627, 3.347, 5.914], [7.807, 3.738, 13.842], [0.32, 0.073, 10.17], [5.976, 8.555, 7.226], [4.214, 4.76, 5.315], [7.401, 4.099, 7.425], [3.762, 8.353, 11.879], [7.342, 4.138, 15.336], [4.001, 2.116, 9.571], [9.042, 9.692, 15.039], [0.067, 6.63, 8.859], [1.108, 4.263, 9.752], [3.476, 3.576, 13.161], [0.873, 9.376, 9.19], [0.139, 8.465, 12.531], [4.566, 9.791, 5.151], [4.319, 6.324, 5.811], [0.527, 2.766, 9.998], [0.432, 5.712, 10.159], [6.868, 4.33, 22.401], [9.456, 2.577, 23.5], [4.205, 9.579, 23.492], [4.93, 6.099, 19.656], [9.458, 9.576, 23.497], [8.309, 0.83, 23.925], [5.459, 6.078, 21.917], [2.738, 6.079, 22.112], [1.622, 4.33, 22.404], [7.956, 5.825, 19.402], [1.22, 6.683, 17.996], [2.509, 2.839, 18.943], [9.455, 6.075, 23.499], [5.499, 4.332, 23.876], [9.316, 3.178, 14.052], [1.661, 4.36, 20.343], [0.249, 7.832, 23.866], [9.142, 1.939, 18.094], [4.523, 6.003, 15.364], [1.622, 7.83, 22.396], [3.984, 1.589, 19.333], [8.308, 4.33, 23.928], [3.673, 6.542, 18.021], [0.248, 4.325, 23.873], [5.256, 9.072, 14.417], [6.617, 4.485, 20.312], [5.939, 9.401, 19.668], [7.556, 0.762, 17.76], [9.358, 0.697, 20.415], [6.871, 7.825, 22.397], [1.865, 1.813, 17.349], [2.735, 2.582, 22.116], [5.359, 1.314, 15.081], [6.529, 0.831, 20.199], [8.776, 5.346, 17.653], [0.21, 2.572, 21.918], [5.553, 2.647, 19.727], [7.989, 6.076, 22.106], [6.672, 7.531, 20.199], [5.456, 2.588, 21.916], [6.872, 0.83, 22.398], [2.735, 9.58, 22.104], [2.428, 8.154, 18.661], [5.498, 0.831, 23.865], [10.05, 2.444, 19.9], [9.844, 9.354, 19.827], [8.309, 7.822, 23.925], [6.417, 2.548, 17.886], [7.984, 2.581, 22.111], [3.058, 7.833, 23.923], [8.086, 7.229, 11.502], [4.206, 2.581, 23.502], [1.383, 7.734, 20.335], [1.619, 0.829, 22.398], [2.968, 0.435, 15.253], [3.058, 0.828, 23.923], [4.232, 8.201, 19.715], [0.207, 9.581, 21.912], [5.499, 7.83, 23.869], [4.61, 10.02, 15.97], [1.465, 0.107, 16.614], [3.058, 4.333, 23.933], [4.207, 6.08, 23.502], [0.435, 5.82, 19.668], [5.458, 9.575, 21.909], [0.739, 9.579, 18.396], [3.027, 9.274, 17.085], [6.228, 5.821, 18.164], [0.214, 6.075, 21.919], [1.363, 1.592, 20.009], [0.249, 0.825, 23.872], [7.981, 9.577, 22.116], [7.999, 9.583, 18.878], [5.674, 10.096, 17.769], [0.624, 3.973, 18.236], [1.174, 2.491, 14.744], [5.785, 4.4, 16.636], [5.768, 5.915, 11.715], [4.675, 1.462, 12.218], [0.141, 6.928, 14.108], [1.858, 7.453, 15.041], [0.911, 4.143, 12.686], [3.804, 3.667, 16.565], [9.352, 7.28, 19.753], [3.271, 2.462, 14.872], [8.996, 9.124, 11.567], [6.929, 2.607, 13.115], [4.162, 4.21, 19.452], [9.765, 3.892, 16.661], [2.681, 5.741, 16.329], [6.207, 0.704, 13.31], [2.488, 4.293, 10.635], [4.428, 10.254, 10.28], [4.573, 6.953, 13.174], [10.423, 10.412, 15.408]]}, "structure_after_r2SCAN": {"cell_angstrom": [10.5, 10.5, 29.0], "elements": "Si O Si O O Si Si O Si O O O O Si O Si O O O O Si O Si O O Si Si Si O O O O Si O O Si O O O Si O O O Si O Si O O O O O O O Si Si O O O O O O O Si Si Si O Si O O Si O O Hf Hf Hf Hf Hf O O O Hf Hf O Hf Hf O O O O O O Hf O O O O O O Hf Hf O Hf O O O O O O Hf O O O Hf O Hf O Hf Hf O O O O O Hf O Hf O O O O O Hf Hf O Hf Hf O O O O O O O O O O O O In O O Po O O O O In Po O O Po Po Po O O Po O", "tags": "11110010100100000000010111100001010100101010001010110011000111111111001122212222211122112112121211111212111212122212112122121212122112212111212211111111111111111111111", "positions_angstrom": [[7.901, 5.197, 8.571], [0.35, 5.119, 15.027], [0.753, 1.372, 10.791], [9.325, 7.832, 14.749], [0.617, 8.298, 5.559], [5.634, 7.336, 8.239], [7.58, 5.765, 11.41], [6.863, 6.361, 8.689], [0.126, 2.592, 13.243], [8.092, 10.269, 7.635], [0.619, 5.64, 5.694], [4.89, 7.87, 9.54], [3.835, 1.949, 5.068], [0.667, 4.243, 6.524], [4.625, 6.351, 7.413], [8.202, 0.136, 6.041], [4.425, 3.103, 7.31], [7.179, 9.641, 5.229], [0.771, 4.534, 8.123], [8.822, 2.155, 8.269], [4.677, 1.736, 8.148], [9.243, 6.005, 8.09], [8.435, 2.931, 6.902], [2.394, 8.852, 9.556], [9.58, 4.064, 19.544], [2.284, 4.35, 12.249], [3.814, 1.156, 10.84], [1.352, 7.004, 6.155], [7.817, 1.752, 5.918], [5.42, 7.312, 5.067], [9.778, 3.491, 6.202], [10.306, 8.111, 9.432], [3.579, 0.453, 5.711], [2.366, 5.899, 12.694], [2.006, 3.444, 6.092], [3.805, 8.722, 10.37], [9.753, 10.49, 5.56], [1.272, 7.04, 7.788], [8.444, 9.854, 13.292], [5.799, 8.831, 5.633], [7.987, 4.751, 10.142], [2.869, 7.014, 5.606], [2.269, 1.174, 11.28], [7.788, 0.97, 8.683], [6.238, 1.427, 8.472], [0.658, 9.84, 6.056], [8.299, 5.097, 12.717], [2.009, 0.063, 5.502], [8.295, 10.161, 15.859], [0.725, 9.852, 7.665], [7.947, 0.491, 10.209], [-0.116, 1.405, 12.145], [3.978, 0.544, 7.289], [3.627, 3.347, 5.914], [7.834, 3.822, 13.592], [0.332, 0.001, 10.044], [5.976, 8.555, 7.226], [4.214, 4.76, 5.315], [7.401, 4.099, 7.425], [3.653, 8.173, 11.844], [7.363, 4.212, 15.06], [3.911, 2.062, 9.521], [9.208, 9.458, 14.738], [0.064, 6.584, 8.83], [1.078, 4.218, 9.732], [3.259, 3.53, 13.203], [0.922, 9.284, 9.135], [0.313, 8.544, 12.293], [4.566, 9.791, 5.151], [4.319, 6.324, 5.811], [0.529, 2.696, 9.89], [0.389, 5.665, 10.147], [7.07, 3.87, 21.866], [9.657, 2.117, 22.964], [4.407, 9.12, 22.957], [5.088, 5.685, 19.231], [9.659, 9.117, 22.962], [8.51, 0.371, 23.39], [5.66, 5.618, 21.381], [2.939, 5.619, 21.577], [1.823, 3.87, 21.868], [8.132, 5.455, 18.983], [1.32, 6.5, 17.393], [2.796, 2.482, 18.3], [9.656, 5.616, 22.964], [5.701, 3.873, 23.341], [9.146, 2.884, 13.816], [1.765, 3.875, 19.772], [0.45, 7.372, 23.33], [9.512, 1.856, 17.495], [4.538, 5.762, 15.116], [1.823, 7.37, 21.861], [4.213, 1.191, 18.693], [8.509, 3.87, 23.392], [3.646, 5.97, 17.765], [0.45, 3.866, 23.338], [5.486, 8.413, 14.207], [6.854, 4.036, 19.799], [6.234, 8.964, 19.12], [7.996, 0.487, 17.639], [9.466, 0.326, 19.517], [7.072, 7.365, 21.862], [2.104, 1.352, 16.723], [2.936, 2.122, 21.58], [5.822, 0.923, 14.628], [6.781, 0.397, 19.674], [9.249, 5.247, 17.346], [0.412, 2.112, 21.382], [5.76, 2.228, 19.223], [8.191, 5.616, 21.57], [6.876, 7.058, 19.729], [5.657, 2.128, 21.381], [7.073, 0.37, 21.862], [2.936, 9.121, 21.569], [2.724, 7.795, 18.178], [5.699, 0.372, 23.329], [10.358, 2.108, 19.371], [10.089, 8.864, 19.311], [8.51, 7.363, 23.39], [6.772, 2.157, 17.517], [8.185, 2.122, 21.576], [3.26, 7.374, 23.388], [8.255, 7.227, 11.265], [4.407, 2.122, 22.967], [1.605, 7.302, 19.8], [1.821, 0.37, 21.863], [3.296, 0.073, 14.767], [3.26, 0.368, 23.388], [4.502, 7.803, 19.19], [0.409, 9.121, 21.377], [5.7, 7.37, 23.333], [4.978, 9.721, 15.546], [1.746, -0.437, 16.097], [3.259, 3.873, 23.398], [4.408, 5.62, 22.966], [0.616, 5.446, 19.073], [5.659, 9.116, 21.374], [0.998, 9.17, 17.893], [3.404, 8.88, 16.639], [6.402, 5.493, 17.733], [0.416, 5.615, 21.384], [1.606, 1.196, 19.368], [0.45, 0.365, 23.336], [8.183, 9.117, 21.58], [8.22, 8.999, 18.447], [6.002, 9.754, 17.306], [1.047, 3.798, 17.455], [1.011, 2.314, 14.528], [5.688, 4.256, 16.218], [6.004, 5.892, 11.715], [4.661, 1.624, 12.111], [0.318, 6.843, 13.645], [1.855, 7.401, 14.831], [0.708, 3.86, 12.393], [3.856, 3.274, 16.328], [9.581, 6.877, 19.392], [3.103, 2.116, 14.717], [9.089, 9.133, 11.434], [6.808, 2.925, 12.722], [4.383, 3.777, 19.025], [9.858, 3.683, 16.236], [2.457, 5.493, 15.918], [6.449, 0.96, 12.733], [2.466, 4.242, 10.589], [4.406, 10.222, 10.414], [4.573, 6.696, 13.101], [10.698, 10.056, 14.894]]}, "run_times": ["melt and quench of 2 cells with the learned potential PET-MAD, 64 runs (167 atoms): 2,156 to 4,934 s each on 4 vCPUs (AMD EPYC, Intel Xeon).", "r²SCAN relaxation, 125 runs (167 atoms): 555 to 2,486 s each on 16 vCPUs (AMD EPYC, Intel Xeon).", "HSE06 single point, 4 runs (167 atoms): 668 to 1,699 s each on 16 vCPUs (AMD EPYC, Intel Xeon)."]}